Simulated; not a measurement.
{"formula": "Y3IrPtAgIn3", "space_group": "P-6", "property": "optical response and colour of a metal", "method": {"name": "r²SCAN", "program": "dft", "known_error": "In our tests on 21 metals, its reflectance near 633 nm missed the measured one by 4 percentage points in the median, but by 19 to 28 in copper, TiN and AuAl₂, and in an earlier test by 38 in VN."}, "notes": ["The spectrum is that of independent particles, without local fields or spin–orbit coupling. The free electrons' damping isn't calculated, but taken as 0.1 eV. The transitions between bands are smeared by 0.1 eV, and their lifetimes, which would smooth peaks and dips, are left out.", "A reflectance is a flat surface's at normal incidence, and the colour is that of its mirror reflection in daylight. They and ε are means over polarisations. The film is free-standing and has that mean ε, and the sunlight is AM1.5G. The sphere is far smaller than the wavelength, and a value for a range is a mean over photon energy. The dip is the lowest clear local minimum from 390 to 750 nm, and its place is only rough.", "The lowest plasmon is taken as the first energy at which ε₁ rises through zero with an ε₂ under 2, or under 5 if that zero is sharp. The strongest peak of energy loss can lie far higher. Over 8 eV ε₁ often grazes zero, so the plasmon can be many eV wide, and another zero could have counted. Its energy hasn't been tested against measurement."], "values": {"unscreened_plasma_energy_of_free_electrons_eV": 3.75, "least_unscreened_plasma_energy_over_polarisations_eV": 2.86, "polarisation_of_plasmon_and_onset": "along c", "lowest_plasmon_eV": 11.88, "interband_onset_eV": null, "reflectance_percent": {"450 nm": 48, "550 nm": 53, "633 nm": 53, "650 nm": 53}, "permittivity_at_633_nm": {"ε1": 0.81, "ε2": 20}, "dip_in_reflectance": {"wavelength_nm": 390, "reflectance_percent": 47}, "interband_ε2": {"0.5 eV": 40, "0.75 eV": 27, "1 eV": 21, "1.25 eV": 26, "1.5 eV": 29, "2 eV": 20, "3 eV": 13, "5 eV": 6.4}, "colour_CIELAB": {"L*": 78, "a*": -1, "b*": 4, "C*": 4}, "sunlight_absorbed_by_an_opaque_piece_percent": 43, "daylight_through_a_10_nm_film_percent": 24, "width_of_hyperbolic_range_eV": 0.0, "absorption_of_a_small_sphere_in_water_um2_per_um3": {"400 to 700 nm": 16, "700 to 1350 nm": 5.5}, "mean_interband_ε2_from_800_to_2500_nm": 27}, "structure": {"cell": {"a": 7.739, "c": 3.801}, "sites": [["Y", "3j", 0.0733, 0.3238, 0], ["Ir", "1b", 0, 0, 0.5], ["Pt", "1d", "1/3", "2/3", 0.5], ["Ag", "1e", "2/3", "1/3", 0], ["In", "3k", 0.3987, 0.3331, 0.5]], "relaxed_in": "r²SCAN", "starting_structure": "a calculated one from the Open Quantum Materials Database"}, "ground_state": {"method": "r²SCAN", "program": "dft", "energy_above_hull_meV_per_atom": 0, "magnetic_order": "none"}, "notes_on_the_results": {"notes": ["The DFT code found the electrons' ground state again for the spectrum, with its own PAW datasets, at the structure that an earlier build had relaxed. The spectrum's ε₁ includes, at each photon energy, the part from the empty bands above those that are summed, and from the atoms' cores where their datasets allow that.", "The free electrons' plasma energy is 3.75 eV (2.9 across c and 5.1 along c). The plasmon is given for light polarised along c, where the crystal conducts best. That polarisation's ε₁ first rises through zero at 1.79 eV, but with an ε₂ of 16 that is too damped to count as a plasmon. The lowest zero that is sharp, or has little loss, is the plasmon at 11.88 eV.", "Up to 8 eV, the mean ε₂ of the transitions between bands has a local peak of 30 at 1.4 eV. For light polarised along c, the ε₂ of the transitions between bands is already over 1 at 0.3 eV, the lowest energy that is looked at, so no onset is given. A clear window, in which it stays under 1 just above the plasmon, is looked for only where the plasmon lies under 5 eV.", "The absorption of a small sphere of it in water has no strong, clear peak between 0.5 and 5 eV, but rises to 82 μm² per μm³ by 5 eV. The sphere's plasmon needs ε₁ near −3.5 and a small ε₂.", "From 0.90 eV to 1.52 eV, ε₁ is negative for one polarisation and positive for another, and that is the widest of several such stretches. But to count as hyperbolic it has to be larger in size than ε₂ in both, and no such range is 0.05 eV wide. Within that stretch it comes nearest at 1.06 eV, where ε is 8.2 + 24i across c and −6.4 + 19i along c.", "ε₁ only grazes zero at the plasmon of 11.88 eV, so a small change in ε₁ would remove that crossing. At energies just above the plasmon it stays under 0.01, and it turns negative again at 11.94 eV. Its widest positive stretch after that is from 12.65 eV to the spectrum's end, at 24.00 eV."]}, "run_times": {"this_property": ["r²SCAN single point with independent-particle optics (9 atoms, 432 k-points, 84 empty bands, k·p interpolation between the k-points): 32 s on 16 vCPUs (Intel Xeon)."]}}